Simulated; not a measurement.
{"formula": "Ta5Ga2C3", "space_group": "R-3m", "property": "orbital make-up of the electronic states", "method": {"name": "r²SCAN, with Löwdin's projections of the states", "program": "our DFT code", "known_error": "In our tests on 61 crystals, our DFT code and VASP agreed within 0.05 eV on a centre and 1 point on a share nine times in ten, but another choice of orbitals often changes a share by 10 to 60% of itself, and typically moves a centre by 0.1 eV, or by 0.3 for an early metal's d and 0.7 for a metal's p."}, "notes": ["Our DFT code projects the states on free atoms' orbitals, made orthogonal by Löwdin's method, and our own script averages over energy, so counts and shares are approximate.", "A shell's centre is the mean energy of the middle 80% of its filled states, over all its element's atoms, and its marks are the means around their 10% and 90% points. Its count includes its share of the bonds, so a formally empty shell has one too.", "Energies are from the Fermi level, and states are counted down to −17 eV. A shell may have gaps between its marks, so its centre is a mean and needn't be a level. Weight in a distant band can pull a mark far out, and the centre too.", "Densities of states are of both spins, and are converged to about 5%, except beside narrow peaks and in dips. Those at the Fermi level are averaged over about 0.1 eV, so beside a steep edge they take in its tail.", "The rest of the states lies in shells that aren't named, such as most elements' outer s, or in no orbital, as between the atoms. Most metals' empty p shells aren't projected on, so their neighbours' counts and shares take in part of that weight.", "These states are calculated without spin–orbit coupling, which would split Ta 5d."], "structure": {"cell": {"a": 3.099, "c": 48.81}, "sites": [["Ta", "3a", 0, 0, 0], ["Ta", "6c", 0, 0, 0.192], ["Ta", "6c", 0, 0, 0.2808], ["Ga", "6c", 0, 0, 0.097], ["C", "3b", 0, 0, 0.5], ["C", "6c", 0, 0, 0.3601]], "relaxed_in": "r²SCAN", "starting_structure": "a calculated one, made by putting other elements into a structure from the Materials Project or the Crystallography Open Database and relaxing it with the learned potential PET-OMat"}, "values": {"filled_shells": {"Ta 5d": {"electrons_per_atom": 3.9, "centre_eV": -3.93, "lower_mark_eV": null, "upper_mark_eV": -0.8}, "Ga 4s": {"electrons_per_atom": 1.1, "centre_eV": -6.95, "lower_mark_eV": -9.6, "upper_mark_eV": -3.8}, "Ga 4p": {"electrons_per_atom": 2.2, "centre_eV": -3.61, "lower_mark_eV": -8.1, "upper_mark_eV": -1.6}, "C 2p": {"electrons_per_atom": 3.3, "centre_eV": -5.24, "lower_mark_eV": -7.2, "upper_mark_eV": -2.9}}, "states_at_the_fermi_level_per_eV_per_atom": 0.2, "mean_states_per_eV_per_atom_in_ranges_from_the_fermi_level": {"−1.5 to 0 eV": 0.29, "−0.3 to 0 eV": 0.23, "0 to 0.3 eV": 0.21, "0 to 1.5 eV": 0.41}, "shares_at_the_fermi_level_percent": {"Ta 5d": 87, "Ga 4p": 6, "C 2p": 5, "the rest": 2}, "states_at_the_fermi_level_per_eV_per_atom_of_its_element": {"Ta 5d": 0.35, "Ga 4s": 0.003, "Ga 4p": 0.059, "C 2p": 0.032}}, "ground_state": {"method": "r²SCAN", "program": "our DFT code", "energy_above_hull_meV_per_atom": 0, "magnetic_order": "none"}, "notes_on_the_results": {"notes": ["Part of Ta 5d lies far down, among the s bands, which pull its lower mark down to −9.2 eV, so that isn't given as a value.", "Within 1.5 eV of the Fermi level the density of states, per eV and atom and averaged over about 0.1 eV, is highest (0.59) at the upper end of that range. Within 1.5 eV of the Fermi level it is lowest (0.19) at +0.10 eV."]}, "run_times": {"this_property": ["Our DFT code, r²SCAN single point with density of states (10 atoms, 13×13×13 k-mesh, 24×24×24 k-mesh for the density of states): 52 s on 16 vCPUs (AMD EPYC)."]}}